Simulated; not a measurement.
{"formula": "C14H28CuN2O12S2", "space_group": "P-1", "property": "Bader charges", "method": {"name": "r²SCAN+rVV10, with Bader's analysis of the density", "program": "our DFT code", "known_error": "In our tests on over 100 crystals, our DFT code's and VASP's mean charges of an element differed by 0.01 e in the median, and by about 0.3 e at most, in perchlorates, where our DFT code's match a calculation with all the electrons."}, "notes": ["Sites are numbered by element in the order of the structure's list, and are given only where an element's atoms differ by 0.05 e or more.", "A Bader charge is not an oxidation state: in a salt it's usually smaller, and in an alloy it also counts how the atoms share the space.", "Our own script averages the atoms' charges, and gives any maximum of the density on a bond between two like atoms of a non-metal or metalloid to those atoms.", "The remaining notes are on the crystal's structure and ground state.", "r²SCAN binds monovalent Cu in oxides too weakly against divalent Cu and the metal, by about 0.1 eV for each Cu atom in our test against measurement. So it makes Cu₂O unstable against CuO and Cu, though the real one is stable.", "Without a U, the gap in r²SCAN+rVV10 of a compound with moments on an open d shell can be several times too narrow.", "r²SCAN+rVV10 can choose the wrong magnetic order, or give one to a crystal that really has none."], "caution": "The crystal's structure or ground state is in some doubt; see the notes after the results.", "values": {"mean_charges_e": {"N": -1.17, "H": 0.33, "Cu": 1.33, "C": 0.01, "O": -1.36, "S": 4.06}, "charges_of_unlike_sites_e": {"H1": 0.05, "H2": 0.05, "H3": 0.52, "H4": 0.1, "H5": 0.66, "H6": 0.07, "H7": 0.64, "H8": 0.65, "H9": 0.5, "H10": 0.65, "H11": 0.51, "H12": 0.05, "H13": 0.06, "H14": 0.07, "C1": -0.04, "C2": -0.05, "C3": -0.03, "C4": -0.03, "C5": 0.3, "C6": -0.04, "C7": -0.06, "O1": -1.42, "O2": -1.43, "O3": -1.24, "O4": -1.23, "O5": -1.42, "O6": -1.42}, "mean_basin_volumes_Å3": {"N": 13.3, "H": 4.3, "Cu": 9.7, "C": 10.9, "O": 17.2, "S": 3.6}}, "structure": {"cell": {"a": 6.485, "b": 8.125, "c": 11.021, "alpha": 79.02, "beta": 76.04, "gamma": 72.86}, "sites": [["N", "2i", 0.3257, 0.5855, 0.81], ["H", "2i", 0.002, 0.5728, 0.5827], ["H", "2i", 0.0828, 0.2134, 0.6048], ["H", "2i", 0.1707, 0.6701, 0.8314], ["H", "2i", 0.1564, 0.9826, 0.2974], ["H", "2i", 0.1586, 0.6801, 0.0918], ["H", "2i", 0.2445, 0.4203, 0.7161], ["H", "2i", 0.3014, 0.1387, 0.9021], ["H", "2i", 0.3511, 0.7747, 0.054], ["H", "2i", 0.3425, 0.4859, 0.8837], ["H", "2i", 0.3792, 0.9584, 0.8492], ["H", "2i", 0.4412, 0.6543, 0.8012], ["H", "2i", 0.4282, 0.2536, 0.4329], ["H", "2i", 0.4804, 0.9652, 0.385], ["H", "2i", 0.5219, 0.4314, 0.6716], ["Cu", "1a", 0, 0, 0], ["C", "2i", 0.0599, 0.778, 0.4335], ["C", "2i", 0.1078, 0.6578, 0.5378], ["C", "2i", 0.194, 0.8887, 0.3782], ["C", "2i", 0.2931, 0.6444, 0.5857], ["C", "2i", 0.3513, 0.5079, 0.6932], ["C", "2i", 0.3761, 0.8787, 0.4279], ["C", "2i", 0.4266, 0.7565, 0.5304], ["O", "2i", 0.0801, 0.1867, 0.1246], ["O", "2i", 0.14, 0.468, 0.122], ["O", "2i", 0.1897, 0.7941, 0.0773], ["O", "2i", 0.2481, 0.0554, 0.8711], ["O", "2i", 0.3768, 0.2742, 0.9718], ["O", "2i", 0.4013, 0.2062, 0.1922], ["S", "2i", 0.2459, 0.2854, 0.105]], "relaxed_in": "r²SCAN+rVV10", "starting_structure": "a measured one from the Crystallography Open Database"}, "ground_state": {"method": "r²SCAN+rVV10", "program": "our DFT code", "energy_above_hull_meV_per_atom": 133, "magnetic_order": "ferromagnetic", "kind_of_order_is_decided_in_this_method": false}, "notes_on_the_results": {"notes": ["The remaining notes are on the crystal's structure and ground state.", "The magnetic order is undecided, since the lowest states are too close to rank with confidence."]}, "run_times": {"this_property": ["Our DFT code, r²SCAN+rVV10 single point with Bader charges (59 atoms, 90 k-points, spin-polarised): 1.8 min on 16 vCPUs (AMD EPYC)."]}}